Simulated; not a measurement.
{"formula": "MgMo2O2(PO4)2", "space_group": "P-1", "property": "lattice thermal conductivity", "of": {"temperature_K": 300}, "method": {"name": "the phonons' Boltzmann equation with three-phonon, four-phonon and isotope scattering but none by spins, and wave-like tunnelling between branches, on forces from r²SCAN+U", "program": "The DFT code, phono3py 4.13 and FourPhonon 1.3, with our own scripts for the force constants", "known_error": "In our test of r²SCAN near 300 K on 44 crystals that are bonded in three dimensions, it lay typically 13% above single crystals' measured values and 50% above polycrystals', and one in ten was off by a factor of 2. None of those was a metal or a magnet, or held hydrogen."}, "notes": ["The crystal is taken as perfectly ordered, and any mixing of its elements on one kind of site, as in a solid solution, would usually lower the conductivity, and greatly if their masses differ widely.", "The conductivity is a mean over directions, for the perfect lattice as it is at 0 K, whether or not that survives to this temperature.", "The force constants were fitted to the forces in 70 randomly displaced supercells, with Born charges found by perturbation theory with PBEsol+U, on the crystal as relaxed in that, with a U of 4.38 eV on Mo.", "The forces are those of the antiferromagnetic state that was calculated, at 0 K. Heat that the spins carry is left out, and so is their scattering of phonons. That scattering would lower the lattice's part, above all where the spins are disordered. In our test at 300 K, MnF₂, MnO and MnTe, and NiO and Fe₂O₃ with a U, came out at 0.7 to 1.4 times their measured conductivities, but Cr₂O₃ at 3.4 times.", "The strongest bonds set the cubic forces' share, which says little of a loosely held atom.", "The carriers' medians are weighted by the heat that each mode carries, and that of the free path needn't be the product of the other two. These medians follow whichever modes still carry the heat, so more scattering can raise them.", "Branches are counted from the lowest at each wavevector.", "The phonons' mesh has 567 wavevectors, and a listed mode's share of the heat is that of all its equivalent wavevectors together. The modes nearest Γ also stand for the longer waves that the mesh misses, so their shares, and those of the lowest frequencies, depend on the mesh.", "Tunnelling between branches is in the conductivity, and is left out of the shares of the heat and of the medians.", "An element's sites are numbered in the order in which the structure lists them.", "The heat capacity and the diffusivity too are the vibrations' alone.", "Wavevectors q are in the reciprocal axes of the conventional cell.", "The remaining notes are on the crystal's structure and ground state.", "The gap in r²SCAN+U may be too narrow, but a U on Mo or W can also open a gap in a crystal that is really a metal.", "r²SCAN+U can choose the wrong magnetic order, or give one to a crystal that really has none."], "caution": "The crystal's structure or ground state is in some doubt; see the notes after the results.", "values": {"conductivity_W_per_m_K": 6.3, "conductivity_by_axis_W_per_m_K": {"a": 4.9, "b": 8.5, "c": 5.3}, "principal_conductivities_W_per_m_K": [4.8, 5.4, 8.6], "isotopically_pure_conductivity_W_per_m_K": 6.3, "conductivity_in_100_nm_grains_W_per_m_K": 4.7, "conductivity_by_axis_within_one_100_nm_grain_W_per_m_K": {"a": 3.7, "b": 6.5, "c": 4.1}, "frequency_below_which_heat_is_carried_in_100_nm_grains_cm-1": {"50%": 102, "90%": 245}, "percent_of_heat_by_the_lowest_three_branches_in_100_nm_grains": 61, "lattice_thermal_diffusivity_mm2_per_s": 2.7, "isochoric_heat_capacity_MJ_per_m3_K": 2.31, "heat_carriers": {"median_free_path_nm": 19, "median_speed_km_per_s": 3.5, "median_lifetime_ps": 5.7, "percent_of_heat_capacity_that_carries_half_the_heat": 1.6}, "frequency_below_which_heat_is_carried_cm-1": {"50%": 83, "90%": 210}, "percent_of_heat_by_frequency_cm-1": {"0 to 50": 20, "50 to 100": 40, "100 to 150": 19, "150 to 200": 10, "200 to 250": 4, "250 to 300": 2, "300 to 350": 2, "over 350": 4}, "percent_of_heat_by_branch": {"1": 27, "2": 28, "3": 15, "4": 5, "5": 4, "6": 3, "7 to 45": 18}, "modes_that_carry_the_most_heat": [{"branch": 2, "at": "q = (0, 1/9, −1/9)", "equivalent_wavevectors": 2, "frequency_cm-1": 34, "speed_km_per_s": 4.8, "lifetime_ps": 44, "percent_of_heat": 2.5}, {"branch": 1, "at": "q = (0, 0, 1/7)", "equivalent_wavevectors": 2, "frequency_cm-1": 32, "speed_km_per_s": 4.8, "lifetime_ps": 30, "percent_of_heat": 1.6}, {"branch": 1, "at": "q = (1/9, 1/9, −1/9)", "equivalent_wavevectors": 2, "frequency_cm-1": 40, "speed_km_per_s": 4.0, "lifetime_ps": 43, "percent_of_heat": 1.6}, {"branch": 1, "at": "q = (−1/9, 1/9, 2/63)", "equivalent_wavevectors": 2, "frequency_cm-1": 43, "speed_km_per_s": 4.1, "lifetime_ps": 40, "percent_of_heat": 1.6}, {"branch": 2, "at": "q = (0, 0, 1/7)", "equivalent_wavevectors": 2, "frequency_cm-1": 36, "speed_km_per_s": 5.0, "lifetime_ps": 25, "percent_of_heat": 1.5}, {"branch": 3, "at": "q = (1/9, 0, 0)", "equivalent_wavevectors": 2, "frequency_cm-1": 52, "speed_km_per_s": 6.4, "lifetime_ps": 14, "percent_of_heat": 1.5}, {"branch": 2, "at": "q = (1/9, 0, −1/7)", "equivalent_wavevectors": 2, "frequency_cm-1": 34, "speed_km_per_s": 4.2, "lifetime_ps": 32, "percent_of_heat": 1.5}, {"branch": 2, "at": "q = (0, 1/9, 2/63)", "equivalent_wavevectors": 2, "frequency_cm-1": 40, "speed_km_per_s": 4.8, "lifetime_ps": 26, "percent_of_heat": 1.5}], "heat_capacity_weighted_anharmonic_linewidth_percent_of_frequency": 1.8, "cubic_forces_at_classical_thermal_displacements_percent_of_harmonic": 13, "four_phonon_percent_of_heat_carrying_phonons_scattering": 14, "tunnelling_percent_of_conductivity": 6}, "structure": {"cell": {"a": 5.152, "b": 5.559, "c": 7.349, "alpha": 113.13, "beta": 110.57, "gamma": 88.77}, "sites": [["Mg", "1a", 0, 0, 0], ["Mo", "1b", 0, 0, 0.5], ["Mo", "1c", 0, 0.5, 0], ["P", "2i", 0.3665, 0.6088, 0.736], ["O", "2i", 0.052, 0.8734, 0.2431], ["O", "2i", 0.2372, 0.7087, 0.9104], ["O", "2i", 0.3089, 0.3078, 0.6261], ["O", "2i", 0.2585, 0.7485, 0.5882], ["O", "2i", 0.3128, 0.3165, 0.1563]], "relaxed_in": "r²SCAN+U (U = 2.7 eV on Mo)", "starting_structure": "a calculated one from the Materials Project"}, "ground_state": {"method": "r²SCAN+U", "program": "dft", "energy_above_hull_meV_per_atom": 36, "magnetic_order": "antiferromagnetic"}, "notes_on_the_results": {"notes": ["The direction of the lowest principal value lies 24° from a.", "The conductivity would be 19% higher without four-phonon scattering, and 1% lower in the relaxation-time approximation.", "Our own correction for the longest sound waves, which phono3py's mesh samples poorly, gives 12% of the conductivity.", "The grains' walls are taken to scatter every phonon. The conductivity in grains includes 0.36 W/(m K) of tunnelling, which was calculated again with the walls' scattering added to the modes' widths. The values by axis within one grain include tunnelling.", "Tunnelling isn't calculated again for the mean values without four-phonon scattering and with one isotope of each element, but is held at 0.36 W/(m K).", "By the fitted force constants, the lowest optical mode at Γ is 115 cm⁻¹, moving the atoms mostly along b, with 54% of its kinetic energy on Mo (35% on Mo1 and 19% on Mo2) and 38% on O (19% on O1); and the lowest mode of the waves that double the cell, at q = (1/2, 0, 0), is 62 cm⁻¹, with 58% of its kinetic energy on Mo (35% on Mo1 and 24% on Mo2) and 32% on O. A mode can be low because its atoms are heavy, so these shares needn't show which atom is held most loosely.", "A separate calculation of its harmonic spectrum, by frozen waves, found no imaginary mode at its own wavevectors.", "The remaining notes are on the crystal's structure and ground state.", "The crystal's relaxation moved far from the starting structure."]}, "run_times": {"this_property": ["Drawing of randomly displaced supercells: 3 s on 4 vCPUs (AMD EPYC).", "r²SCAN+U single point, 74 runs (spin-polarised): from 43 s (90 atoms, 2×2×2 k-mesh) to 5.6 min (150 atoms, 12 k-points) on 16 vCPUs (Intel Xeon), summing to 3.1 h.", "PBEsol+U single point, 3 runs (30 atoms, spin-polarised): from 13 s (36 k-points) to 60 s (120 k-points) on 16 vCPUs (Intel Xeon), summing to 87 s.", "PBEsol+U search for the lowest filling of the orbitals (30 atoms, 8 k-points, spin-polarised, light settings): 1.9 min on 4 vCPUs (Intel Xeon).", "PBEsol+U relaxation (30 atoms, 36 k-points, spin-polarised, 8 steps): 68 s on 16 vCPUs (Intel Xeon).", "PBEsol+U single point with band energies, 3 runs (30 atoms, 120 k-points, spin-polarised): from 37 s (bands at 15 k-points) to 72 s (bands at 125 k-points) on 16 vCPUs (Intel Xeon), summing to 2.5 min.", "PBEsol+U DFPT permittivity and Born charges with their ground state (30 atoms, 48 k-points, further k-points of its own for the field's response, spin-polarised): 2.4 min on 16 vCPUs (Intel Xeon).", "phono3py and FourPhonon, phonon Boltzmann transport with three-phonon scattering and randomly sampled four-phonon processes, after a fit of force constants to given forces (15 atoms, 567 three-phonon q-points): 12 min on 16 vCPUs (AMD EPYC).", "Together these used 55 vCPU-hours."]}}